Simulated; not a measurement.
{"formula": "Sr2Pd4In5", "space_group": "Fmmm", "property": "Bader charges", "method": {"name": "r²SCAN, with Bader's analysis of the density", "program": "our DFT code", "known_error": "In our tests on over 100 crystals, our DFT code's and VASP's mean charges of an element differed by 0.01 e in the median, and by about 0.3 e at most, in perchlorates, where our DFT code's match a calculation with all the electrons."}, "notes": ["A Bader charge is not an oxidation state: in a salt it's usually smaller, and in an alloy it also counts how the atoms share the space.", "Our own script averages the atoms' charges, and gives any maximum of the density on a bond between two like atoms of a non-metal or metalloid to those atoms.", "Electrons between the atoms, as in an electride, count as an atom's unless the density has a maximum there."], "caution": "The crystal's structure or ground state is in some doubt; see the notes after the results.", "structure": {"cell": {"a": 6.018, "b": 10.297, "c": 16.767}, "sites": [["Sr", "8i", 0, 0, 0.3626], ["Pd", "16m", 0, 0.1527, 0.1301], ["In", "4a", 0, 0, 0], ["In", "8e", 0.25, 0.25, 0], ["In", "8f", 0.25, 0.25, 0.25]], "relaxed_in": "r²SCAN", "starting_structure": "a calculated one from the Alexandria database"}, "values": {"mean_charges_e": {"Sr": 1.42, "Pd": -0.85, "In": 0.11}, "mean_basin_volumes_Å3": {"Sr": 20.7, "Pd": 24.8, "In": 23.8}}, "ground_state": {"method": "r²SCAN", "program": "our DFT code", "energy_above_hull_meV_per_atom": 100, "magnetic_order": "none"}, "notes_on_the_results": {"notes": ["The remaining notes are on the crystal's structure and ground state.", "Another structure of this formula, one built by analogy in space group P2_1/m, lies 82 meV per atom below the crystal."]}, "run_times": {"this_property": ["Our DFT code, r²SCAN single point with Bader charges (11 atoms, 375 k-points): 12 s on 16 vCPUs (Intel Xeon)."]}}